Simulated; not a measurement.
{"formula": "MnCl2", "space_group": "R-3m", "property": "relaxed structure and ground state", "method": {"name": "LAK", "program": "VASP 6.6.1", "in_general": "The crystal is relaxed with density functional theory in VASP, a plane-wave PAW code, using LAK, a meta-GGA functional, with spin. DFT starts from a learned potential's guess (PET-MAD or PET-OMat) where that lies near the starting structure, and from the starting structure too where the guess goes far. A few collinear magnetic orders are tried wherever a moment survives, and the relaxation keeps the starting symmetry unless such an order lowers it. All this is at 0 K, for perfectly ordered crystals, without zero-point energy, spin–orbit coupling, a Hubbard U or long-range dispersion forces. VASP gives the energies, forces and stresses, and our own optimiser moves the atoms and the cell, with the stress corrected for the finite cutoff."}, "caution": "Some of these results are doubtful; see the notes after them.", "values": {"volume_Å3_per_atom": 23.51, "density_g_per_cm3": 2.96, "formation_energy_eV_per_atom": -1.777, "band_gap_eV": 3.25, "least_direct_gap_eV": 4.46, "magnetic_order": "ferromagnetic", "net_spin_moment_μB_per_formula_unit": 5.0, "largest_atomic_spin_moment_μB": 4.5}, "structure": {"cell": {"a": 3.741, "c": 17.454}, "sites": [["Mn", "3a", 0, 0, 0], ["Cl", "6c", 0, 0, 0.2541]], "relaxed_in": "LAK", "starting_structure": "a calculated one from the Alexandria database", "before_relaxation": {"space_group": "R-3m", "cell": {"a": 3.71, "c": 19.604}, "sites": [["Mn", "3a", 0, 0, 0], ["Cl", "6c", 0, 0, 0.263]]}}, "notes_on_the_results": {"notes": ["Relaxed MnCl₂: space group R-3m, 3 atoms in the primitive cell, 23.51 Å³ per atom, 2.96 g/cm³", "Neighbours: Mn has 6 Cl at 2.56 Å [MnCl₆ octahedron, angles 86 to 94°]. Cl has 3 Mn at 2.56 Å. The shortest Mn–Mn distance is 3.74 Å.", "The strongest bonds, judged by their lengths, form layers, and the shortest contact between those is Cl–Cl at 3.74 Å.", "Formation energy: −1.777 eV per atom, from antiferromagnetic δ-Mn (space group Im-3m, not its usual form) and Cl₂ molecules.", "Magnetism: undecided, since the lowest states are too close to rank with confidence. One has opposed spins and no net moment, and the results here are for another, which is ferromagnetic, with a net moment of 5.00 μB per formula unit (μ₀M = 0.826 T). The moments within atomic spheres, whose radii are about 0.4 of each atom's shortest bond and so grow with it, are Mn 4.50, Cl 0.10 μB.", "No state is clearly lower than this one, of those found from ten collinear starts. On the structure relaxed from parallel spins, rougher runs with fewer k-points give the states these energies in meV per Mn, by the share of Mn–Mn pairs that are opposed: none at 3.74 Å, all at 6.20 Å and none at 6.48 Å, −1.0; 2/3 at 3.74 Å, 1/3 at 6.20 Å and 2/3 at 6.48 Å, −0.3; parallel, 0; 2/3 at 3.74 Å, 2/3 at 6.20 Å and 1/3 at 6.48 Å, +0.3. With each relaxed and with the full k-points, the best other state lies 0.6 meV per Mn lower. That is within these runs' error, and here parallel spins are shown. The gap depends on the order: in LAK and on the same k-points, the other state, with opposed spins and no net moment, has a gap that is 0.12 eV wider. In the rougher runs, an opposed order at +0.3 meV per Mn has a gap in LAK that is 0.44 eV wider than parallel spins'. The list leaves out further states, from +0.7 up.", "Band gap (LAK): 3.25 eV, from the top of the valence bands at the zone-boundary point k = (0, 0, 1.5) in the majority spin to the bottom of the conduction bands at the zone-boundary point k = (0, 0.5, 1) in the other. The least direct gap within one spin is 4.46 eV, at Γ. Here k is in the reciprocal axes of the conventional cell."]}, "run_times": {"this_calculation": ["The learned potential PET-OMat, first guess at the structure, which DFT may not use (3 atoms): 12 s on 4 vCPUs (AMD EPYC).", "VASP, LAK single point, 14 runs (spin-polarised, light settings): from 35 s (3 atoms, 64 k-points) to 5.4 min (12 atoms, 32 k-points) on 4 vCPUs, summing to 27 min.", "The learned potential PET-OMat, finite-difference Hessian to precondition DFT's relaxation, 4 runs: from 11 s (3 atoms) to 12 s (6 atoms) on 4 vCPUs (AMD EPYC), summing to 46 s.", "VASP, LAK relaxation, 3 runs (3 atoms, spin-polarised): from 3.7 min (108 k-points, 3 steps) to 8.6 min (64 k-points, 8 steps) on 4 vCPUs, summing to 16 min.", "VASP, LAK relaxation (6 atoms, 128 k-points, spin-polarised, 3 steps): 4.8 min on 16 vCPUs (AMD EPYC).", "VASP, LAK single point with band energies (3 atoms, 256 k-points, bands at 109 k-points, spin-polarised): 4.0 min on 4 vCPUs (Intel Xeon).", "Together these used 4.5 vCPU-hours."]}}